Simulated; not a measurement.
{"material": "Cu₃Au(111) on TaSi₂(0001) (C40 structure)", "family": "metal films on silicides and a germanide", "design": {"metal": "Cu3Au(111)", "substrate": "TaSi2(0001)"}, "interface": "Cu₃Au(111) on TaSi₂(0001) (C40 structure)", "metal_structure": "L1₂", "model": "A clean film on a clean face, at 0 K. It is strained to a common cell with at least six of its atoms to a layer, and never to a smaller one or a multiple of that, even where the two lattices match, so it usually meets the face at many different sites. The work of adhesion is the work to part them, or twice the metal's surface energy if that is less. The contact angle follows from it by the Young–Dupré equation.", "method": "r²SCAN+rVV10 with PAW at 450 eV, in the DFT code. The learned potential PET-MAD searched for the face's reconstruction and the film's placing, and DFT relaxed the lowest that it found, with the ceramic's lower half held and the film's outer layers rigid. There is no dipole correction. Each material's crystal and surface energy, and an insulator's band edges, were calculated once beforehand, and aren't among this design's timed runs.", "check_against_measurements": {"summary": "No measurement of wetting was found for these crystals, so the values are unchecked. On insulating oxides and halides, the same method's changes were 0.73 J/m² off, against 0.84 for predicting none.", "properties": {}}, "known_limit": "The work to part is the strained film's, while the metal's surface energy is the unstrained one. The contact angle, the cap on the work of adhesion and any interface energy therefore mix the two, and may be biased where the strain changes the film's area by over 5%, as it does in this cell. The size of that bias wasn't calculated.", "warnings": ["The film is perfectly ordered, and none of its elements is let gather at a face. Its contact angle is only formal."], "work_of_adhesion_J_per_m2": 3.26, "work_to_part_J_per_m2": 3.31, "work_to_part_before_sides_relax_J_per_m2": 3.44, "work_to_part_by_PET_MAD_J_per_m2": 2.89, "given_back_as_sides_relax_J_per_m2": {"film": 0.06, "ceramic": 0.07}, "contact_angle_degrees": 0, "metal_surface_energy_J_per_m2": 1.63, "ceramic_surface_energy_mean_of_both_faces_J_per_m2": 2.76, "first_layer_above_highest_ceramic_atom_angstrom": 1.98, "first_layer_to_nearest_ceramic_atom": {"Au–Ta": {"least_angstrom": 2.78, "mean_angstrom": 2.8, "film_atoms": 3, "film_atoms_near_the_least": 3, "near_means_within_angstrom": 0.35}, "Au–Si": {"least_angstrom": 2.56, "mean_angstrom": 2.6, "film_atoms": 3, "film_atoms_near_the_least": 3, "near_means_within_angstrom": 0.35}, "Cu–Ta": {"least_angstrom": 2.7, "mean_angstrom": 2.75, "film_atoms": 9, "film_atoms_near_the_least": 9, "near_means_within_angstrom": 0.35}, "Cu–Si": {"least_angstrom": 2.42, "mean_angstrom": 2.48, "film_atoms": 9, "film_atoms_near_the_least": 9, "near_means_within_angstrom": 0.35}}, "in_the_top_angstrom_of_a_cell_of_the_bare_face": "2 Si and 1 Ta", "area_angstrom2": 78.7, "film_principal_strains": [0.0474, 0.0474], "angle_as_laid_between_film_shortest_in_plane_bond_and_face_shortest_repeat_degrees": 30.0, "k_mesh": [3, 3, 1], "crystals": ["TaSi₂ is indexed in P6422, with a = 4.767 Å, c = 6.556 Å, as DFT relaxed it. It started from the Crystallography Open Database's entry 1532207, which PET-MAD relaxed first.", "Cu₃Au is indexed in Pm-3m, with a = 3.716 Å, as DFT relaxed it. It started from the Crystallography Open Database's entry 9013496, which PET-MAD relaxed first."], "structure_relaxed_by_PET_MAD": {"cell_angstrom": [[9.533, 0.0, 0.0], [-4.767, 8.256, 0.0], [0.0, 0.0, 30.482]], "elements": ["Ta", "Ta", "Ta", "Ta", "Si", "Si", "Si", "Si", "Si", "Si", "Si", "Si", "Ta", "Ta", "Ta", "Ta", "Si", "Si", "Si", "Si", "Si", "Si", "Si", "Si", "Ta", "Ta", "Ta", "Ta", "Si", "Si", "Si", "Si", "Si", "Si", "Si", "Si", "Ta", "Ta", "Ta", "Ta", "Si", "Si", "Si", "Si", "Si", "Si", "Si", "Si", "Ta", "Ta", "Ta", "Ta", "Si", "Si", "Si", "Si", "Si", "Si", "Si", "Si", "Ta", "Ta", "Ta", "Ta", "Si", "Si", "Si", "Si", "Si", "Si", "Si", "Si", "Cu", "Cu", "Cu", "Cu", "Cu", "Cu", "Cu", "Cu", "Cu", "Au", "Au", "Au", "Cu", "Cu", "Cu", "Cu", "Cu", "Cu", "Cu", "Cu", "Cu", "Au", "Au", "Au", "Cu", "Cu", "Cu", "Cu", "Cu", "Cu", "Cu", "Cu", "Cu", "Au", "Au", "Au", "Cu", "Cu", "Cu", "Cu", "Cu", "Cu", "Cu", "Cu", "Cu", "Au", "Au", "Au"], "positions_angstrom": [[2.385, 0.001, 5.676], [0.001, 4.129, 5.676], [7.151, 0.001, 5.676], [4.768, 4.129, 5.676], [0.022, 1.412, 5.501], [-2.362, 5.54, 5.501], [4.788, 1.412, 5.501], [2.405, 5.54, 5.501], [2.365, 2.716, 5.5], [-0.019, 6.844, 5.5], [7.131, 2.716, 5.5], [4.748, 6.844, 5.5], [-1.191, 2.064, 7.782], [-3.574, 6.192, 7.782], [3.576, 2.064, 7.782], [1.192, 6.192, 7.782], [1.261, 3.483, 7.76], [-1.122, 7.611, 7.76], [6.027, 3.483, 7.76], [3.644, 7.611, 7.76], [1.124, 0.645, 7.76], [-1.26, 4.773, 7.76], [5.89, 0.645, 7.76], [3.507, 4.773, 7.76], [1.192, 2.064, 9.962], [-1.192, 6.192, 9.962], [5.958, 2.064, 9.962], [3.575, 6.192, 9.962], [3.632, 0.655, 9.962], [1.249, 4.783, 9.962], [8.399, 0.655, 9.962], [6.016, 4.783, 9.962], [-1.249, 3.473, 9.962], [-3.632, 7.601, 9.962], [3.518, 3.473, 9.962], [1.134, 7.601, 9.962], [2.38, -0.0, 12.146], [-0.002, 4.127, 12.147], [7.146, -0.002, 12.147], [4.764, 4.127, 12.145], [-0.002, 1.318, 12.156], [-2.387, 5.448, 12.16], [4.765, 1.32, 12.158], [2.388, 5.444, 12.151], [2.382, 2.806, 12.161], [-0.006, 6.938, 12.152], [7.15, 2.808, 12.16], [4.767, 6.935, 12.162], [-1.185, 2.064, 14.361], [-3.578, 6.195, 14.37], [3.58, 2.069, 14.362], [1.195, 6.196, 14.33], [1.249, 3.496, 14.328], [-1.133, 7.619, 14.325], [6.016, 3.49, 14.319], [3.63, 7.628, 14.327], [1.134, 0.645, 14.319], [-1.246, 4.778, 14.324], [5.9, 0.641, 14.327], [3.517, 4.767, 14.324], [1.178, 2.068, 16.414], [-1.211, 6.194, 16.423], [5.944, 2.066, 16.414], [3.55, 6.195, 16.406], [3.486, 0.642, 16.598], [1.17, 4.818, 16.59], [8.29, 0.654, 16.62], [5.937, 4.745, 16.598], [-1.263, 3.491, 16.595], [-3.578, 7.643, 16.605], [3.541, 3.477, 16.623], [1.189, 7.57, 16.595], [7.52, 10.384, 18.655], [2.706, 13.104, 18.647], [2.682, 7.61, 18.626], [0.227, 11.713, 18.627], [9.858, 6.179, 18.642], [4.984, 8.905, 18.623], [-2.088, 13.008, 18.621], [7.479, 7.504, 18.654], [2.748, 10.24, 18.657], [0.276, 8.946, 18.722], [5.044, 11.669, 18.724], [5.104, 6.183, 18.728], [9.044, 7.557, 20.78], [4.274, 10.3, 20.78], [-0.503, 13.053, 20.759], [1.888, 8.932, 20.765], [6.656, 11.688, 20.763], [6.656, 6.182, 20.796], [-0.492, 10.319, 20.779], [4.278, 13.063, 20.779], [4.265, 7.568, 20.759], [1.894, 6.181, 20.739], [6.657, 8.926, 20.718], [1.891, 11.694, 20.72], [1.094, 10.31, 22.836], [5.861, 13.062, 22.836], [5.861, 7.558, 22.836], [8.244, 8.934, 22.836], [3.478, 11.686, 22.836], [3.478, 6.182, 22.836], [1.094, 7.558, 22.836], [5.861, 10.31, 22.836], [1.094, 13.062, 22.836], [-1.289, 11.686, 22.836], [8.244, 6.182, 22.836], [3.478, 8.934, 22.836], [7.45, 10.31, 24.982], [2.683, 13.062, 24.982], [2.683, 7.558, 24.982], [0.3, 11.686, 24.982], [9.833, 6.182, 24.982], [5.067, 8.934, 24.982], [-2.083, 13.062, 24.982], [7.45, 7.558, 24.982], [2.683, 10.31, 24.982], [0.3, 8.934, 24.982], [5.067, 11.686, 24.982], [5.067, 6.182, 24.982]]}, "structure_relaxed_by_DFT": {"cell_angstrom": [[9.533, 0.0, 0.0], [-4.767, 8.256, 0.0], [0.0, 0.0, 30.482]], "elements": ["Ta", "Ta", "Ta", "Ta", "Si", "Si", "Si", "Si", "Si", "Si", "Si", "Si", "Ta", "Ta", "Ta", "Ta", "Si", "Si", "Si", "Si", "Si", "Si", "Si", "Si", "Ta", "Ta", "Ta", "Ta", "Si", "Si", "Si", "Si", "Si", "Si", "Si", "Si", "Ta", "Ta", "Ta", "Ta", "Si", "Si", "Si", "Si", "Si", "Si", "Si", "Si", "Ta", "Ta", "Ta", "Ta", "Si", "Si", "Si", "Si", "Si", "Si", "Si", "Si", "Ta", "Ta", "Ta", "Ta", "Si", "Si", "Si", "Si", "Si", "Si", "Si", "Si", "Cu", "Cu", "Cu", "Cu", "Cu", "Cu", "Cu", "Cu", "Cu", "Au", "Au", "Au", "Cu", "Cu", "Cu", "Cu", "Cu", "Cu", "Cu", "Cu", "Cu", "Au", "Au", "Au", "Cu", "Cu", "Cu", "Cu", "Cu", "Cu", "Cu", "Cu", "Cu", "Au", "Au", "Au", "Cu", "Cu", "Cu", "Cu", "Cu", "Cu", "Cu", "Cu", "Cu", "Au", "Au", "Au"], "positions_angstrom": [[2.385, 0.001, 5.676], [0.001, 4.129, 5.676], [7.151, 0.001, 5.676], [4.768, 4.129, 5.676], [0.022, 1.412, 5.501], [-2.362, 5.54, 5.501], [4.788, 1.412, 5.501], [2.405, 5.54, 5.501], [2.365, 2.716, 5.5], [-0.019, 6.844, 5.5], [7.131, 2.716, 5.5], [4.748, 6.844, 5.5], [-1.191, 2.064, 7.782], [-3.574, 6.192, 7.782], [3.576, 2.064, 7.782], [1.192, 6.192, 7.782], [1.261, 3.483, 7.76], [-1.122, 7.611, 7.76], [6.027, 3.483, 7.76], [3.644, 7.611, 7.76], [1.124, 0.645, 7.76], [-1.26, 4.773, 7.76], [5.89, 0.645, 7.76], [3.507, 4.773, 7.76], [1.192, 2.064, 9.962], [-1.192, 6.192, 9.962], [5.958, 2.064, 9.962], [3.575, 6.192, 9.962], [3.632, 0.655, 9.962], [1.249, 4.783, 9.962], [8.399, 0.655, 9.962], [6.016, 4.783, 9.962], [-1.249, 3.473, 9.962], [-3.632, 7.601, 9.962], [3.518, 3.473, 9.962], [1.134, 7.601, 9.962], [2.387, -0.002, 12.141], [0.004, 4.125, 12.146], [7.154, -0.006, 12.144], [4.773, 4.123, 12.142], [0.008, 1.321, 12.161], [-2.376, 5.451, 12.165], [4.777, 1.321, 12.163], [2.397, 5.445, 12.157], [2.384, 2.801, 12.162], [-0.002, 6.932, 12.153], [7.153, 2.8, 12.159], [4.767, 6.928, 12.163], [-1.169, 2.064, 14.378], [-3.564, 6.191, 14.39], [3.596, 2.064, 14.381], [1.21, 6.191, 14.352], [1.264, 3.488, 14.335], [-1.113, 7.615, 14.332], [6.032, 3.482, 14.323], [3.646, 7.617, 14.334], [1.133, 0.634, 14.323], [-1.246, 4.77, 14.333], [5.898, 0.631, 14.337], [3.516, 4.762, 14.33], [1.17, 2.056, 16.408], [-1.212, 6.188, 16.424], [5.941, 2.06, 16.41], [3.558, 6.187, 16.409], [3.428, 0.654, 16.648], [1.182, 4.825, 16.631], [8.267, 0.656, 16.657], [5.93, 4.73, 16.633], [-1.314, 3.461, 16.646], [-3.564, 7.637, 16.641], [3.521, 3.457, 16.661], [1.21, 7.542, 16.636], [7.518, 10.396, 18.649], [2.673, 13.105, 18.628], [2.666, 7.628, 18.606], [0.203, 11.744, 18.594], [9.877, 6.193, 18.628], [4.97, 8.896, 18.595], [-2.106, 13.007, 18.604], [7.455, 7.508, 18.637], [2.754, 10.248, 18.646], [0.242, 8.932, 18.673], [5.014, 11.705, 18.675], [5.107, 6.197, 18.719], [9.039, 7.56, 20.724], [4.273, 10.32, 20.724], [-0.508, 13.043, 20.706], [1.877, 8.929, 20.7], [6.64, 11.699, 20.703], [6.653, 6.184, 20.755], [-0.493, 10.31, 20.725], [4.27, 13.072, 20.723], [4.257, 7.587, 20.708], [1.899, 6.186, 20.696], [6.646, 8.935, 20.665], [1.877, 11.692, 20.666], [1.087, 10.314, 22.757], [5.853, 13.066, 22.757], [5.853, 7.562, 22.757], [8.237, 8.938, 22.757], [3.47, 11.69, 22.757], [3.47, 6.186, 22.757], [1.087, 7.562, 22.757], [5.853, 10.314, 22.757], [1.087, 13.066, 22.757], [-1.296, 11.69, 22.757], [8.237, 6.186, 22.757], [3.47, 8.938, 22.757], [7.442, 10.314, 24.903], [2.676, 13.066, 24.903], [2.676, 7.562, 24.903], [0.292, 11.69, 24.903], [9.826, 6.186, 24.903], [5.059, 8.938, 24.903], [-2.091, 13.066, 24.903], [7.442, 7.562, 24.903], [2.676, 10.314, 24.903], [0.292, 8.938, 24.903], [5.059, 11.69, 24.903], [5.059, 6.186, 24.903]]}, "work_of_adhesion_is_capped": "The calculated work to part is larger than the metal's own work of cohesion, so the work of adhesion is the latter. The work to part is the interface's, and a margin of under about 0.1 J/m² doesn't settle which would break first.", "run_times": ["search of a film's placings with PET-MAD (120 atoms): 91 s on 16 vCPUs (AMD EPYC).", "r²SCAN+rVV10 relaxation of a slab, 5 runs (48 to 120 atoms): 62 to 358 s each on 16 vCPUs (AMD EPYC, Intel Xeon)."]}